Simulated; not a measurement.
{"formula": "Cs2(SeH)I", "space_group": "P2_1/m", "property": "Bader charges", "method": {"name": "r²SCAN+rVV10, with Bader's analysis of the density", "program": "our DFT code", "known_error": "In our tests on over 100 crystals, our DFT code's and VASP's mean charges of an element differed by 0.01 e in the median, and by about 0.3 e at most, in perchlorates, where our DFT code's match a calculation with all the electrons."}, "notes": ["A Bader charge is not an oxidation state: in a salt it's usually smaller, and in an alloy it also counts how the atoms share the space.", "Our own script averages the atoms' charges, and gives any maximum of the density on a bond between two like atoms of a non-metal or metalloid to those atoms.", "The values leave out spin–orbit coupling.", "The remaining notes are on the crystal's structure and ground state.", "The gap in r²SCAN+rVV10 is typically 20 to 30% too narrow, by our tests."], "caution": "The crystal's structure or ground state is in some doubt; see the notes after the results.", "values": {"mean_charges_e": {"Cs": 0.8, "H": -0.15, "Se": -0.68, "I": -0.78}, "mean_basin_volumes_Å3": {"Cs": 38.4, "H": 7.5, "Se": 41.7, "I": 51.6}}, "structure": {"cell": {"a": 7.754, "b": 6.461, "c": 8.466, "beta": 123.15}, "sites": [["Cs", "2e", 0.2484, 0.25, 0.3609], ["Cs", "2e", 0.2505, 0.25, 0.8847], ["H", "2e", 0.7455, 0.25, 0.7125], ["Se", "2e", 0.7406, 0.25, 0.8843], ["I", "2e", 0.7594, 0.25, 0.3762]], "relaxed_in": "r²SCAN+rVV10", "starting_structure": "a calculated one from the Alexandria database"}, "ground_state": {"method": "r²SCAN+rVV10", "program": "our DFT code", "energy_above_hull_meV_per_atom": 10, "magnetic_order": "none"}, "notes_on_the_results": {"notes": ["The remaining notes are on the crystal's structure and ground state.", "The crystal's relaxation moved far from the starting structure."]}, "run_times": {"this_property": ["Our DFT code, r²SCAN+rVV10 single point with Bader charges (10 atoms, 96 k-points): 20 s on 4 vCPUs (AMD EPYC)."]}}